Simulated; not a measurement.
{"material": "amorphous SiO₂/largely crystalline HfO₂ with an oxide layer of 75% Al and 25% W", "family": "dipole layers between amorphous silica and largely crystalline hafnia", "design": {"dopant": "W", "codopant": "Al", "share": 75}, "added_cations_1e14_per_cm2": {"Al": 5.44, "W": 1.81}, "method": "Learned potentials made this structure. NEP89 quenched the two films, and PET-MAD relaxed them, and then, with every mass set to 25 u, melted the middle of the stack at 5000 K, held it at 3200 K for 4.5 ps, cooled it to 1400 K in 9 ps and then to 100 K, and relaxed it. r²SCAN at 500 eV (PAW, Γ point, dipole correction) then relaxed it for up to 12 steps, towards 0.12 eV/Å. Atoms tagged 0 stayed where the potentials put them, and those tagged 2 moved as one body. The undoped stacks' and crystalline oxides' values were calculated beforehand in the DFT code, with the same PAW files. A threshold shift is the vacuum step of a blank, which is the same stack with a layer of HfO₂, less this stack's.", "check_against_measurements": "This method missed its check: for six elements, differences between mean shifts were 0.32 V off, where 0.25 was allowed and predicting no change gives 0.44. That supports a large change's direction, and not its size. The other quantities are unchecked. Measured with Al alone, in other stacks: +40 mV for each 10¹⁴/cm² (Suarez-Segovia et al., IEEE Electron Device Letters), and +0.12 V for 0.56 nm of its oxide (Zheng et al., IEEE Transactions on Electron Devices, 2022). No measured shift was compared for W.", "limits": "There is no silicon channel, gate metal or fixed charge, and the layer was put at the interface by hand. The potentials have no explicit long-range electrostatics. PET-MAD's energies favour large dipoles more than r²SCAN's do, so it probably exaggerates differences between layers. The slab's free faces can set its gap. The melt's height is fixed by an assumed volume for each oxide, which the added thickness mostly repeats.", "note": "This is one small glass. Its step scatters from glass to glass by 0.6 to 1.2 V, depending on the layer, so only the mean of many is a prediction. A state's shares are as the DFT code divides it among the atoms, and another division would give other shares.", "zero_of_the_shifts": "The blank only adds HfO₂ to HfO₂, which should shift nothing, yet its vacuum step lies 0.26 ± 0.05 V from that of the stack with no layer, for an unknown cause. So the zero of these shifts is unsure by about that much, and those from the blank were mostly more negative than the measured ones.", "threshold_shift_of_all_cells_V": {"mean": 0.065, "standard_error": 0.077, "cells": 125, "mean_from_the_stack_with_no_layer": 0.329}, "r2SCAN": {"vacuum_step_hafnia_less_silica_eV": -2.715, "slab_gap_eV": 2.582, "highest_filled_state_shares": {"Si": 0.03, "O": 0.96, "Hf": 0.0, "Al": 0.01, "W": 0.0}, "lowest_empty_state_shares": {"Si": 0.0, "O": 0.4, "Hf": 0.06, "Al": 0.0, "W": 0.54}, "threshold_shift_V": 1.099, "largest_force_left_eV_per_angstrom": 0.106, "dopants": {"Al": {"effective_coordination_number": 4.15, "oxygen_bond_angstrom": 1.774, "share_of_its_oxygens_on_Si": 0.15, "share_of_its_oxygens_on_Hf": 0.85}, "W": {"effective_coordination_number": 4.23, "oxygen_bond_angstrom": 1.834, "share_of_its_oxygens_on_Si": 0.0, "share_of_its_oxygens_on_Hf": 0.91}}, "Si_O_Si_bridges": 46, "oxygens_on_one_Si": 4, "O_O_bonds": 0}, "structure_from_the_learned_potentials": {"cell_angstrom": [10.5, 10.5, 29.0], "elements": "Si O Si O O O O O O Si O O O O Si Si O Si O Si O O O O Si O Si Si O O Si O O Si Si Si O O O Si O Si O O O Si Si Si Si O O O O O O O O O O O Si Si O O Si O O Si O O O O Hf O O O O O O O O O O O Hf Hf Hf O Hf O O O O O Hf Hf O O Hf O Hf O O O Hf O O O O Hf Hf O O Hf O O O O Hf Hf O O Hf Hf O O Hf O O Hf O O O Hf Hf O O O Hf O Hf O Hf O O Al W W O O Al Al O O Al O O O O O Al O O O O Al O", "tags": "11101010110010101110000110000110000010011010110111100110111000100001110011112122211211121222111221212222121122212221211121121112211112211221222211111111111111111111111", "positions_angstrom": [[6.253, 9.733, 10.786], [10.331, 1.092, 10.352], [2.474, 8.862, 11.657], [9.895, 1.526, 6.178], [6.278, 2.43, 12.206], [2.95, 8.216, 5.456], [3.36, 8.729, 12.995], [3.954, 6.67, 8.881], [8.904, 2.414, 12.127], [10.069, 1.336, 11.976], [7.539, 0.433, 5.41], [5.524, 9.154, 5.381], [1.38, 7.643, 11.722], [8.316, 4.594, 7.822], [6.994, 8.219, 13.33], [4.426, 3.384, 8.704], [3.698, 1.808, 12.406], [7.235, 4.488, 9.011], [2.102, 2.247, 10.387], [0.412, 2.685, 6.721], [1.203, 8.597, 7.368], [1.874, 0.763, 8.346], [1.94, 2.366, 6.305], [7.391, 5.841, 9.916], [8.15, 5.976, 11.366], [10.326, 4.081, 6.156], [7.068, 9.426, 5.851], [8.041, 10.284, 8.451], [0.317, 2.795, 8.35], [5.659, 8.486, 9.935], [2.221, 1.489, 11.833], [9.375, 7.399, 7.402], [2.1, 6.208, 6.95], [9.219, 7.242, 5.784], [4.06, 9.236, 6.111], [2.875, 1.327, 7.156], [0.926, 1.999, 12.651], [3.12, 4.274, 8.376], [8.546, 5.795, 5.459], [7.606, 3.177, 11.646], [6.453, 9.424, 12.364], [1.636, 7.568, 6.178], [7.589, 7.188, 12.244], [5.764, 4.244, 8.351], [7.559, 3.25, 10.019], [4.975, 1.939, 11.397], [8.265, 1.59, 6.287], [4.271, 8.231, 9.144], [0.535, 6.894, 10.551], [4.63, 3.023, 10.259], [7.63, 10.139, 10.001], [0.289, 7.352, 5.251], [3.415, 0.221, 6.112], [9.758, 6.07, 11.1], [3.153, 8.755, 10.183], [9.588, 9.929, 8.115], [7.716, 4.672, 12.22], [5.24, 0.498, 10.701], [9.665, 0.056, 12.821], [7.849, 1.303, 7.866], [10.303, 8.498, 8.165], [2.657, 5.803, 8.425], [1.482, 6.003, 9.558], [7.112, 9.356, 7.483], [8.732, 4.411, 6.278], [4.313, 8.902, 7.662], [8.168, 8.371, 5.25], [0.974, 1.698, 9.355], [1.955, 10.395, 11.674], [10.434, 8.127, 9.699], [4.19, 2.051, 7.802], [7.878, 3.098, 5.785], [8.055, 2.284, 16.753], [5.776, 9.251, 18.459], [0.752, 6.02, 20.073], [2.267, 5.781, 18.035], [0.765, 4.225, 23.749], [2.462, 3.093, 18.036], [4.267, 4.226, 23.749], [0.766, 9.474, 23.75], [9.518, 1.816, 21.74], [4.405, 0.757, 20.125], [6.474, 1.268, 18.106], [7.766, 9.473, 23.749], [5.693, 8.107, 16.408], [0.749, 4.504, 18.366], [5.804, 7.386, 19.657], [4.268, 9.474, 23.749], [2.616, 7.104, 19.572], [6.017, 9.791, 21.93], [6.015, 1.818, 21.74], [9.518, 9.791, 21.929], [7.546, 3.13, 19.922], [5.929, 7.687, 14.444], [7.738, 5.244, 17.668], [2.516, 8.324, 23.32], [4.263, 7.034, 23.687], [9.923, 9.735, 15.776], [9.518, 3.074, 23.322], [7.798, 5.879, 19.86], [4.267, 5.659, 22.219], [7.769, 4.225, 23.75], [7.769, 7.032, 23.69], [4.268, 1.784, 23.696], [9.402, 7.162, 19.576], [2.516, 4.543, 21.931], [4.043, 8.522, 20.117], [7.355, 9.161, 16.574], [9.518, 4.538, 21.927], [6.017, 3.074, 23.323], [9.518, 8.323, 23.321], [7.742, 0.632, 20.166], [0.767, 7.032, 23.694], [4.268, 0.412, 22.224], [2.511, 7.07, 21.736], [4.346, 5.97, 20.093], [0.768, 1.783, 23.695], [9.379, 8.498, 17.977], [4.361, 3.535, 17.16], [0.96, 8.797, 16.666], [2.519, 1.821, 21.741], [4.785, 3.14, 19.312], [9.572, 1.949, 19.642], [2.517, 3.076, 23.324], [9.363, 3.342, 18.147], [4.503, 9.616, 15.71], [2.386, 1.792, 19.568], [6.018, 4.542, 21.931], [6.018, 7.067, 21.738], [7.809, 9.804, 18.472], [7.727, 8.391, 19.915], [0.774, 3.148, 19.886], [9.062, 0.882, 17.966], [7.768, 0.409, 22.222], [0.766, 5.661, 22.22], [0.753, 0.673, 19.995], [3.077, 0.306, 18.065], [7.767, 1.782, 23.692], [0.768, 0.411, 22.223], [4.089, 5.109, 16.087], [7.769, 5.658, 22.22], [9.52, 7.067, 21.738], [6.017, 8.324, 23.32], [2.518, 9.795, 21.932], [4.046, 7.579, 17.653], [3.134, 6.41, 16.656], [6.162, 2.066, 19.726], [9.848, 5.462, 15.446], [6.346, 6.643, 17.828], [10.399, 7.284, 15.759], [3.482, 0.468, 16.322], [3.174, 8.933, 14.673], [0.734, 4.606, 16.233], [1.467, 8.407, 18.564], [8.796, 8.241, 15.963], [8.192, 1.271, 15.152], [6.479, 3.684, 17.245], [8.129, 6.516, 16.032], [10.034, 5.312, 13.776], [9.689, 5.853, 18.048], [4.222, 9.847, 19.018], [4.194, 1.998, 16.047], [2.103, 10.152, 15.538], [8.596, 4.11, 15.916], [8.246, 8.776, 14.229], [9.024, 10.415, 14.404], [2.42, 7.612, 15.594]]}, "structure_after_r2SCAN": {"cell_angstrom": [10.5, 10.5, 29.0], "elements": "Si O Si O O O O O O Si O O O O Si Si O Si O Si O O O O Si O Si Si O O Si O O Si Si Si O O O Si O Si O O O Si Si Si Si O O O O O O O O O O O Si Si O O Si O O Si O O O O Hf O O O O O O O O O O O Hf Hf Hf O Hf O O O O O Hf Hf O O Hf O Hf O O O Hf O O O O Hf Hf O O Hf O O O O Hf Hf O O Hf Hf O O Hf O O Hf O O O Hf Hf O O O Hf O Hf O Hf O O Al W W O O Al Al O O Al O O O O O Al O O O O Al O", "tags": "11101010110010101110000110000110000010011010110111100110111000100001110011112122211211121222111221212222121122212221211121121112211112211221222211111111111111111111111", "positions_angstrom": [[6.258, 9.743, 10.808], [10.342, 1.057, 10.291], [2.54, 8.848, 11.602], [9.895, 1.526, 6.178], [6.233, 2.531, 12.244], [2.95, 8.216, 5.456], [3.586, 8.604, 12.811], [3.954, 6.67, 8.881], [8.802, 2.177, 12.12], [10.066, 1.229, 11.898], [7.539, 0.433, 5.41], [5.524, 9.154, 5.381], [1.421, 7.655, 11.72], [8.316, 4.594, 7.822], [7.132, 8.101, 13.172], [4.426, 3.384, 8.704], [3.668, 1.875, 12.443], [7.24, 4.422, 8.99], [2.094, 2.23, 10.404], [0.412, 2.685, 6.721], [1.203, 8.597, 7.368], [1.874, 0.763, 8.346], [1.94, 2.366, 6.305], [7.423, 5.762, 9.882], [8.237, 5.888, 11.275], [10.326, 4.081, 6.156], [7.068, 9.426, 5.851], [8.041, 10.284, 8.451], [0.317, 2.795, 8.35], [5.608, 8.509, 9.984], [2.213, 1.489, 11.854], [9.375, 7.399, 7.402], [2.1, 6.208, 6.95], [9.219, 7.242, 5.784], [4.06, 9.236, 6.111], [2.875, 1.327, 7.156], [0.868, 1.949, 12.628], [3.12, 4.274, 8.376], [8.546, 5.795, 5.459], [7.619, 3.116, 11.636], [6.568, 9.401, 12.373], [1.636, 7.568, 6.178], [7.586, 7.128, 12.015], [5.764, 4.244, 8.351], [7.552, 3.186, 10.011], [4.952, 1.979, 11.439], [8.265, 1.59, 6.287], [4.259, 8.234, 9.128], [0.58, 6.907, 10.542], [4.617, 3.015, 10.259], [7.614, 10.148, 9.999], [0.289, 7.352, 5.251], [3.415, 0.221, 6.112], [9.837, 6.036, 11.088], [3.082, 8.796, 10.079], [9.588, 9.929, 8.115], [7.907, 4.599, 12.197], [5.246, 0.508, 10.816], [9.805, -0.159, 12.612], [7.849, 1.303, 7.866], [10.303, 8.498, 8.165], [2.657, 5.803, 8.425], [1.504, 6.002, 9.562], [7.112, 9.356, 7.483], [8.732, 4.411, 6.278], [4.313, 8.902, 7.662], [8.168, 8.371, 5.25], [0.987, 1.702, 9.339], [2.045, 10.379, 11.761], [10.447, 8.126, 9.701], [4.19, 2.051, 7.802], [7.878, 3.098, 5.785], [8.476, 1.98, 16.542], [6.215, 8.935, 18.242], [1.206, 5.652, 19.835], [2.715, 5.441, 17.8], [1.23, 3.88, 23.504], [2.91, 2.785, 17.83], [4.732, 3.881, 23.504], [1.231, 9.13, 23.505], [9.983, 1.471, 21.495], [4.891, 0.42, 19.892], [6.934, 0.937, 17.861], [8.231, 9.128, 23.504], [6.038, 7.837, 16.246], [1.191, 4.167, 18.14], [6.262, 7.062, 19.428], [4.733, 9.129, 23.504], [3.071, 6.777, 19.322], [6.482, 9.446, 21.685], [6.48, 1.473, 21.495], [9.983, 9.446, 21.684], [7.996, 2.787, 19.7], [6.128, 7.47, 14.289], [8.181, 4.941, 17.428], [2.981, 7.979, 23.075], [4.728, 6.689, 23.442], [10.268, 9.375, 15.48], [9.982, 2.729, 23.077], [8.282, 5.547, 19.601], [4.732, 5.314, 21.974], [8.234, 3.88, 23.505], [8.234, 6.688, 23.445], [4.733, 1.439, 23.452], [9.899, 6.843, 19.312], [2.981, 4.198, 21.686], [4.49, 8.2, 19.899], [7.776, 8.756, 16.371], [9.983, 4.193, 21.682], [6.482, 2.729, 23.078], [9.983, 7.978, 23.076], [8.183, 0.285, 19.924], [1.232, 6.687, 23.449], [4.733, 0.067, 21.979], [2.976, 6.725, 21.491], [4.814, 5.636, 19.851], [1.233, 1.438, 23.45], [9.862, 8.195, 17.723], [4.789, 3.255, 16.924], [1.286, 8.471, 16.45], [2.984, 1.476, 21.497], [5.234, 2.81, 19.079], [10.026, 1.625, 19.403], [2.982, 2.731, 23.079], [9.82, 3.042, 17.941], [4.852, 9.37, 15.569], [2.831, 1.465, 19.339], [6.483, 4.197, 21.687], [6.483, 6.722, 21.493], [8.276, 9.47, 18.214], [8.211, 8.058, 19.659], [1.222, 2.804, 19.661], [9.521, 0.564, 17.731], [8.233, 0.064, 21.977], [1.231, 5.316, 21.975], [1.203, 0.33, 19.766], [3.502, 0.0, 17.884], [8.232, 1.438, 23.447], [1.233, 0.066, 21.978], [4.566, 4.848, 15.874], [8.234, 5.313, 21.975], [9.985, 6.722, 21.493], [6.482, 7.979, 23.075], [2.983, 9.45, 21.688], [4.442, 7.254, 17.491], [3.548, 6.103, 16.428], [6.608, 1.73, 19.48], [10.309, 5.104, 15.193], [6.788, 6.338, 17.592], [10.805, 6.951, 15.453], [3.825, 0.215, 16.136], [3.537, 8.683, 14.502], [1.202, 4.283, 16.0], [1.847, 8.04, 18.362], [9.166, 7.864, 15.629], [8.46, 0.917, 14.992], [6.912, 3.375, 17.04], [8.565, 6.143, 15.748], [10.534, 4.894, 13.536], [10.147, 5.552, 17.774], [4.662, 9.52, 18.797], [4.563, 1.725, 15.827], [2.44, 9.875, 15.398], [9.059, 3.767, 15.691], [8.491, 8.486, 14.003], [9.284, 10.1, 14.203], [2.831, 7.334, 15.419]]}, "run_times": ["melt and quench of 2 cells with the learned potential PET-MAD, 64 runs (167 atoms): 2,477 to 5,431 s each on 4 vCPUs (AMD EPYC, Intel Xeon).", "r²SCAN relaxation, 128 runs (167 atoms): 90 to 1,024 s each on 16 vCPUs (AMD EPYC, Intel Xeon).", "HSE06 single point, 4 runs (167 atoms): 403 to 511 s each on 16 vCPUs (AMD EPYC)."]}